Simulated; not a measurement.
{"formula": "La2Zn", "space_group": "P4/mmm", "property": "orbital make-up of the electronic states", "method": {"name": "r²SCAN, with Löwdin's projections of the states", "program": "our DFT code", "known_error": "In our tests on 61 crystals, our DFT code and VASP agreed within 0.05 eV on a centre and 1 point on a share nine times in ten, but another choice of orbitals often changes a share by 10 to 60% of itself, and typically moves a centre by 0.1 eV, or by 0.3 for an early metal's d and 0.7 for a metal's p."}, "notes": ["Our DFT code projects the states on free atoms' orbitals, made orthogonal by Löwdin's method, and our own script averages over energy, so counts and shares are approximate.", "The remaining notes are on the crystal's structure and ground state.", "r²SCAN can give a metal moments that are too large, or that the real one lacks, and can choose the wrong order."], "structure": {"cell": {"a": 3.801, "c": 12.651}, "sites": [["La", "1a", 0, 0, 0], ["La", "1d", 0.5, 0.5, 0.5], ["La", "2g", 0, 0, 0.2885], ["Zn", "2h", 0.5, 0.5, 0.148]], "relaxed_in": "r²SCAN", "starting_structure": "a calculated one from the Alexandria database"}, "values": {"filled_shells": null, "shares_at_the_fermi_level_percent": null}, "ground_state": {"method": "r²SCAN", "program": "our DFT code", "energy_above_hull_meV_per_atom": 10, "magnetic_order": "antiferromagnetic"}, "notes_on_the_results": {"notes": ["A run for this analysis departs from the ground state's: a moment differs by 0.24 μB. So one of the two isn't converged, or they are in different states. For that reason its figures, which follow, don't count as the crystal's values. Filled states per atom, of the shells that this analysis covers, with their centre, and in brackets their mean energies around the 10% and the 90% mark: La 5d, 2.5 electrons at −1.11 eV (−3.53 to −0.19); La 4f, 0.1 electrons at −0.71 eV (−2.80 to −0.10); Zn 3d, 9.9 electrons at −7.18 eV (−7.24 to −7.11). Energies are from the Fermi level, and states are counted down to −12 eV, or −17 for La 5d and Zn 3d. A shell may have gaps between its marks, and a little weight in a distant band can pull either one far out. The d shell of La is wide enough to take in part of its neighbours' states, so its count can be too high. The f shell of La is empty in the free atom, so what is counted in it is mixed in from other states, and depends much on the projection.", "A run for this analysis departs from the ground state's: a moment differs by 0.24 μB. So one of the two isn't converged, or they are in different states. For that reason its figures, which follow, don't count as the crystal's values. States at the Fermi level, per eV and per atom of each element: La 5d 1.115, La 4f 0.114 and Zn 3d 0.015. So the states there are 80% La 5d, 8% La 4f, 1% Zn 3d and 12% in other orbitals. The d shell of La is wide enough to take in part of its neighbours' states, so its share can be too high. The f shell of La is empty in the free atom, so its share depends much on the projection. All the states, of both spins, per eV and atom: 0.934 at the Fermi level. Below it they average 1.136 over 0.3 eV and 1.076 over 1.5 eV, and above it 1.246 and 1.295. Within 1.5 eV of the Fermi level, and averaged over about 0.1 eV, that density is highest (2.40) at the upper end of that range. It is lowest (0.90) at +0.45 eV.", "The remaining notes are on the crystal's structure and ground state.", "The crystal lies 10 meV per atom above another structure of this formula, one built by analogy with a form of La₂Mg, in space group I4/mmm."]}, "run_times": {"this_property": ["Our DFT code, r²SCAN single point with density of states, 4 runs (12 atoms, 867-point k-mesh for the density of states, spin-polarised): from 83 s to 3.0 min (both of those: 243 k-points) on 16 vCPUs (AMD EPYC), summing to 8.3 min."]}}